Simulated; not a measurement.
{"formula": "MgBi2", "space_group": "C2/m", "property": "electric field gradients and quadrupole couplings", "method": {"name": "r²SCAN+rVV10", "program": "dft", "known_error": "In our tests on 74 crystals, 83 quadrupole couplings of various elements lay typically 10% from the measured ones, and within 25% four times in five, though small ones can be far off."}, "notes": ["The gradients are for atoms at rest. Vzz is the tensor's principal value of largest size. A coupling is the size of eQVzz/h, for the isotope's tabulated quadrupole moment Q (Stone, IAEA, INDC(NDS)-0833, 2021, and for Bi arXiv:2503.19488). A site's number counts its element's sites in the structure's order. The gradients are calculated with harder PAW data than usual, which can change the gradients at elements other than Bi by about a tenth.", "Spin–orbit coupling is left out, which can move the gradients at and beside Bi. In our tests it moved some heavy elements' by next to nothing, and Bi's in Bi₂Se₃ by over half."], "caution": "Some of these results are doubtful; see the notes after them.", "structure": {"cell": {"a": 11.635, "b": 3.388, "c": 9.862, "beta": 117.92}, "sites": [["Mg", "4i", 0.2116, 0, 0.1293], ["Bi", "4i", 0.1503, 0, 0.5685], ["Bi", "4i", 0.4819, 0, 0.154]], "relaxed_in": "r²SCAN+rVV10", "starting_structure": "a calculated one from the Materials Project"}, "values": {"sites": {"Mg": {"Vzz_1e21_V_per_m2": -0.62, "asymmetry": 0.52, "isotope": "25Mg", "quadrupole_coupling_size_MHz": 2.98, "highest_NQR_line_MHz": 0.855}, "Bi1": {"Vzz_1e21_V_per_m2": -43.8, "asymmetry": 0.1, "Vzz_axis": "at 63° to its shortest bond (to Bi)", "isotope": "209Bi", "quadrupole_coupling_size_MHz": 447, "highest_NQR_line_MHz": 74.4}, "Bi2": {"Vzz_1e21_V_per_m2": -50.6, "asymmetry": 0.33, "Vzz_axis": "at 30° to its shortest bond (to Mg)", "isotope": "209Bi", "quadrupole_coupling_size_MHz": 517, "highest_NQR_line_MHz": 85.4}}}, "ground_state": {"method": "r²SCAN+rVV10", "program": "dft", "energy_above_hull_meV_per_atom": 125, "magnetic_order": "none"}, "notes_on_the_results": {"notes": ["By Löwdin's projections, Bi1's p orbital along the axis of Vzz holds 1.33 electrons, and the two across it 1.03 each on average; Bi2's p orbital along the axis of Vzz holds 1.50 electrons, and the two across it 1.12 each on average. These counts move charge from anions to cations, so they compare only between sites with like neighbours, and to about 0.03 electron. In our tests such counts followed large changes of a gradient, but not always those of about 10%.", "At Mg, a coarser mesh of k-points may change the gradient by up to a quarter, or by 0.04 × 10²¹ V/m² where it is small.", "The remaining notes are on the crystal's structure and ground state.", "Another structure of this formula, one from the Materials Project in space group C2/m too but with its atoms arranged differently, lies 14 meV per atom below the crystal."]}, "run_times": {"this_property": ["r²SCAN+rVV10 single point with electric field gradients, 2 runs (6 atoms, 800 eV cutoff): 32 s (1,200 k-points) and 70 s (2,304 k-points) on 16 vCPUs (AMD EPYC).", "r²SCAN+rVV10 single point (6 atoms, 525 k-points): 11 s on 16 vCPUs (AMD EPYC).", "Together these used 30 vCPU-minutes."]}}